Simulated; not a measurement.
{"formula": "SrMg2As2", "space_group": "P-3m1", "property": "surface energy and band edges", "of": {"face": "(1 0 -1 1)", "termination": "Mg, with As at 0.76 Å beneath it as cut"}, "method": {"name": "r²SCAN+rVV10 on a slab, with HSE06 for the band edges that are marked so", "program": "dft", "known_error": "In our tests on ten faces, ionisation energies were on average 0.4 eV off in HSE06 and 0.8 in r²SCAN, and up to 1.1 and 1.7 too low (MgO), and seven faces' affinities 0.3 and 0.4 eV off on average, and up to 0.9 and 1.2; the surface energy is untested."}, "notes": ["The cut breaks 5.5 Mg–As (2.67 Å) and 5.5 Sr–As (3.19 Å) bonds per nm², for the two new faces together.", "The slab is bare and stoichiometric. A learned potential (PET-OMat) chose its cut and starting positions, from which r²SCAN+rVV10 relaxed it, with its middle held. A reconstruction may have been missed.", "The remaining notes are on the crystal's structure and ground state.", "The gap in r²SCAN+rVV10 is typically 20 to 30% too narrow, by our tests."], "values": {"surface_energy_J_per_m2": 0.67, "ionisation_energy_eV": 3.93, "electron_affinity_eV": 2.23, "ionisation_energy_hse06_eV": 4.05, "electron_affinity_hse06_eV": 2.1, "gap_at_face_eV": 1.7, "tensile_surface_stress_averaged_over_directions_N_per_m": 0.5, "outer_atoms_move_out_from_slab_middle_A": {"Mg": -0.32}}, "structure": {"cell": {"a": 4.401, "c": 7.385}, "sites": [["Sr", "1a", 0, 0, 0], ["Mg", "2d", "1/3", "2/3", 0.3715], ["As", "2d", "1/3", "2/3", 0.738]], "relaxed_in": "r²SCAN+rVV10", "starting_structure": "a calculated one from the Materials Project", "slab": {"atoms": 35, "thickness_A": 23.7, "surface_cell": {"a": 4.4, "b": 8.6, "gamma": 75.2}}}, "ground_state": {"method": "r²SCAN+rVV10", "program": "dft", "energy_above_hull_meV_per_atom": 0, "magnetic_order": "none"}, "run_times": {"this_property": ["The learned potential PET-OMat, first guess at the structure, which DFT may not use (5 atoms): 8 s on 4 vCPUs (AMD EPYC).", "The learned potential PET-OMat, screening and relaxations of candidate slabs, 3 runs (at most 128 atoms): from 23 s (1 face) to 2.1 min (12 faces) on 16 vCPUs (AMD EPYC), summing to 3.3 min.", "r²SCAN+rVV10 relaxation in a fixed cell, 2 runs (cell with vacuum, 4 steps): 9 s (10 atoms, 16 k-points) and 48 s (25 atoms, 8 k-points) on 4 vCPUs.", "r²SCAN+rVV10 single point, 4 runs: from 4 s (10 atoms, 25 k-points, cell with vacuum) to 40 s (25 atoms, 15 k-points, cell with vacuum) on 4 vCPUs, summing to 55 s.", "r²SCAN+rVV10 relaxation in a fixed cell, 5 runs (cell with vacuum): from 22 s (40 atoms, 8 k-points, 2 steps) to 2.7 min (80 atoms, 4 k-points, 4 steps) on 16 vCPUs, summing to 4.7 min.", "r²SCAN+rVV10 relaxation in a fixed cell (15 atoms, 16 k-points, cell with vacuum, 2 steps): 16 s on 4 vCPUs (Intel Xeon).", "r²SCAN+rVV10 single point, 5 runs (cell with vacuum): from 17 s (35 atoms, 15 k-points) to 63 s (80 atoms, 6 k-points) on 16 vCPUs, summing to 2.8 min.", "r²SCAN+rVV10 single point, 7 runs: from 7 s (10 atoms, 60 k-points) to 78 s (60 atoms, 6 k-points, cell with vacuum) on 4 vCPUs, summing to 3.3 min.", "r²SCAN+rVV10 single point with band energies, 4 runs (cell with vacuum): from 13 s (15 atoms, 25 k-points, bands at 16 k-points) to 2.8 min (80 atoms, 6 k-points, bands at 14 k-points) on 16 vCPUs, summing to 4.3 min.", "r²SCAN+rVV10 single point with band energies (5 atoms, 75 k-points, bands at 1 k-point): 5 s on 4 vCPUs (Intel Xeon).", "HSE06 single point with band energies (5 atoms, 75 k-points, bands at 4 k-points): 16 s on 16 vCPUs (AMD EPYC).", "HSE06 single point, 4 runs (cell with vacuum): from 9 s (10 atoms, 9 k-points) to 3.4 min (60 atoms, 4 k-points) on 16 vCPUs (Intel Xeon), summing to 6.4 min.", "Together these used 6.2 vCPU-hours.", "These runs were for 4 cuts of its faces together."]}}